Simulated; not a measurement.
{"step": "ZrF4* + AlCl2* → AlCl2F* + ZrF3*", "face": "D0₂₃-ZrAl₃(110)", "about": "Part of a network of reactions for the thermal atomic layer deposition of ZrAl3 on itself. The slab was cut from the crystal at rev-vdW-DF2's lattice (a = 4.007, c = 17.296 Å), and is 8.6 Å thick, with its lowest 57% of atoms held and Al outermost. In rev-vdW-DF2 it had the lowest surface energy of 26 endings of 5 low-index faces that aren't polar, each in its smallest cell, at chemical potentials midway between those of the film's equilibria with its two neighbouring solids. In rev-vdW-DF2's tests of this slab with Cl, CO and an adatom, a finer k-mesh than the energies' moved an energy of adsorption by up to 0.03 eV (1.9%), a wider cell (where the site was the same) by 0.01 eV (0.7%), and more held layers by 0.05 eV (3.6%), where the percentages are of those energies' mean size. The film is taken to be this form of the crystal, though it may grow in another, or be amorphous.", "method": "Plane-wave PAW DFT in our DFT code. rev-vdW-DF2 made the structures and vibrations, from starts that learned potentials proposed, and r²SCAN+rVV10, optB88-vdW and RPBE are single points on those structures. optB88-vdW is close kin to rev-vdW-DF2, so their agreement shows little, and RPBE has no dispersion, so it binds large fragments too weakly. A star marks what is adsorbed. Each fragment is alone in its cell on a clean face, where a film that grows is crowded and rough. Energies are electronic, with no zero-point energy unless they say so. The slab is Al66Zr18, with its lowest 48 atoms held, in a cell of 1.47 nm² by 25 Å, with a dipole correction. Its k-mesh is 2×2 shifted for structures and 3×3 shifted for energies, which are extrapolated from a Gaussian smearing of 0.2 eV. Each energy had a search for lower electronic states. rev-vdW-DF2's also tested for a magnet, and the other methods have spin only where it found one. Wavenumbers are with the slab held still, so by the reduced mass the stretch of a bond to one of its atoms is too low, by up to about half where that atom is much the lighter. Reactants and products are each at their lowest found, and apart, from runs that aren't among those timed here. For a metal complex that any cycle doses, a whole silane, H2, O2, O3 and N2O, that is only among the forms in which it lands from the gas. Atoms count as bonded within 1.22 times the sum of their covalent radii plus 0.1 Å, and hollows of different stacking aren't told apart.", "search": "The learned potential PET-MAD began 18 scans and 40 guesses with the bonds half made, and refined the lowest, which it also tried at 24 other places. Another learned potential climbed from 32 copies of the lowest tops. DFT tried 4 of the lowest paths, and a lower one may exist. Moves between sites and conformers are taken to be faster than the step. One calculator jumped between all these structures, which is the likely cause of any warning on its trajectory's energy.", "known_errors": ["Against 15 barriers of small molecules on Ru, Rh, Ir and NiAl, derived from measurements (three are those of functionals that match molecular beams, one of them RPBE), the mean absolute error was 0.41 eV (46% of the mean size) in rev-vdW-DF2, 0.50 (55%) in r²SCAN+rVV10, 0.35 (39%) in optB88-vdW and 0.16 (18%) in RPBE. On average rev-vdW-DF2 put the 7 from the gas 0.56 eV (77%) too low, the 5 splittings on the surface 0.29 eV (31%) too low and the 3 recombinations 0.28 eV (22%) too high. In rev-vdW-DF2, 29 differences between them of over 0.2 eV (0.87 on average) were 58% off, and 86% had the right sign. So rev-vdW-DF2 missed our pass mark (0.2 eV and 25%, with differences under 50% off and 85% right in sign). RPBE met it. Trends between faces are barely tested. No measured case had a halogen, a precursor or a large ligand, or was on Mo or a silicide.", "In all 26 whole reactions that were checked against tabulated enthalpies (of metal halides, carbonyls and RuO₄), all four methods put the way from the gaseous precursor to the film too far uphill, by a mean 1.6 to 1.9 eV a molecule (47% to 57% of the mean size). Their spread doesn't show this error, and how it's shared among the steps is unknown.", "A random 162 steps were searched again on PET-MAD alone, about three times as hard and from another seed. In rev-vdW-DF2 its top was over 0.1 eV lower (about 14% of a typical barrier) in 24, and that much higher in 11. Only 10 of the lower ones were converged saddles that lead to the products, and those were at most 0.5 eV lower.", "As a test of the program alone, VASP made r²SCAN+rVV10 single points on the same structures for 1099 steps of smaller fragments without spin. Its barriers differed from our DFT code's by a mean 0.004 eV (0.6% of their mean size), and by at most 0.03."], "outcome": "The top is a saddle that was converged on DFT's forces, with a negative curvature along its mode. DFT relaxations from its two sides gave the structures before and after it. Those could stop at 0.05 eV/Å, so either may be a shelf and no true minimum.", "top_above_the_reactants_eV": {"rev-vdW-DF2": 0.7, "r²SCAN+rVV10": 0.72, "optB88-vdW": 0.68, "RPBE": 0.68, "range": "0.04 eV, 6% of their mean size (0.04 eV without RPBE)"}, "reaction_energy_eV": {"rev-vdW-DF2": 0.46, "r²SCAN+rVV10": 0.44, "optB88-vdW": 0.45, "RPBE": 0.31, "range": "0.15 eV, 36% of their mean size (0.02 eV without RPBE)", "signs": "agree"}, "rates": {"about": "By transition-state theory, at kT/h over the highest in free energy of the top and the two sides, with no tunnelling, diffusion or count of equivalent paths. Where two fragments meet, a constant is per site, and is to be multiplied by both coverages. The adsorbate's atoms vibrate harmonically on a rigid slab, with imaginary modes and those under 50 cm⁻¹ raised to that, which understates the entropy of what is loosely bound.", "°C": [200, 300, 400], "forward": {"rev-vdW-DF2_zero_point_change_to_the_top_eV": -0.02, "rev-vdW-DF2_prefactor_over_the_top_at_300_°C_per_s": "9.0e+12", "log10_rate_constant_per_s": {"rev-vdW-DF2": [5.6, 6.9, 7.8], "r²SCAN+rVV10": [5.4, 6.7, 7.7], "optB88-vdW": [5.8, 7.1, 8.0], "RPBE": [5.8, 7.1, 8.0], "range": [0.4, 0.4, 0.3], "range_without_RPBE": [0.4, 0.4, 0.3]}}, "backward": {"rev-vdW-DF2_zero_point_change_to_the_top_eV": -0.02, "rev-vdW-DF2_prefactor_over_the_top_at_300_°C_per_s": "4.7e+12", "log10_rate_constant_per_s": {"rev-vdW-DF2": [10.3, 10.8, 11.1], "r²SCAN+rVV10": [9.8, 10.3, 10.7], "optB88-vdW": [10.4, 10.8, 11.1], "RPBE": [9.0, 9.6, 10.1], "range": [1.4, 1.2, 1.0], "range_without_RPBE": [0.6, 0.5, 0.4]}}}, "in_rev-vdW-DF2": {"apart": {"ZrF4*": "Zr to 4 Al and 1 Zr; F to 1 Al (×4)", "AlCl2*": "Al to 4 Al and 1 Zr; Cl to 1 Al", "AlCl2F*": "Al to 3 Al and 1 Zr; Cl to 1 Al (×2); F to 1 Al", "ZrF3*": "Zr to 5 Al; F to 1 Al (×2)"}, "along_the_path": {"before": {"eV_against_the_top_on_the_structures_mesh": -0.63, "parting_Zr1–F3_Å": 2.11, "forming_F3–Al6_Å": 3.53, "bonded": "Zr to 4 Al and 1 Zr; F to 1 Al (×4); Al to 3 Al and 1 Zr; Cl to 1 Al"}, "top": {"eV_against_the_top_on_the_structures_mesh": 0.0, "parting_Zr1–F3_Å": 2.63, "forming_F3–Al6_Å": 2.08, "bonded": "Zr to 4 Al and 1 Zr; F to 1 Al (×3); Al to 3 Al and 1 Zr; Cl to 1 Al"}, "after": {"eV_against_the_top_on_the_structures_mesh": -0.06, "parting_Zr1–F3_Å": 3.3, "forming_F3–Al6_Å": 1.87, "bonded": "Zr to 4 Al and 1 Zr; F to 1 Al (×3); Al to 4 Al and 1 Zr; Cl to 1 Al"}}, "at_the_top": {"bonds_to_the_slab_Å": {"Zr1–Zr(s)": [3.03], "Zr1–Al(s)": [3.04, 3.08, 3.11, 3.27], "F3–Al(s)": [1.92], "F4–Al(s)": [1.95], "F5–Al(s)": [1.94], "Al6–Zr(s)": [2.83], "Al6–Al(s)": [2.83, 3.0, 3.02], "Cl8–Al(s)": [2.47]}, "own_bonds_Å": {"Zr1–F2": 1.92, "Zr1–F3": 2.63, "Zr1–F4": 2.07, "Zr1–F5": 2.06, "F3–Al6": 2.08, "Al6–Cl7": 2.15, "Al6–Cl8": 2.3}, "bader_charge_e": -1.88, "bader_charges_e": {"Zr1": 1.78, "F2": -0.69, "F3": -0.95, "F4": -0.85, "F5": -0.84, "Al6": 1.33, "Cl7": -0.81, "Cl8": -0.87}, "work_function_eV": {"clean": 4.21, "with_it": 4.64}, "d_band_centre_of_the_bonded_atoms_when_clean_eV": 1.24, "largest_move_of_a_slab_atom_Å": 0.16, "wavenumbers_cm-1": "111i 56 60 75 79 86 103 115 123 144 152 157 163 175 201 226 245 261 346 362 434 453 474 616", "structure_Å": "Zr1 0.00 0.00 1.57; F2 -1.45 -0.85 2.50; F3 0.97 -2.43 1.84; F4 -0.35 2.04 1.72; F5 2.05 0.04 1.80; Al6 2.89 -3.06 1.37; Cl7 4.08 -2.09 2.87; Cl8 2.88 -5.21 2.19; Zr(s) 0.01 -0.13 -1.46; Al(s) 2.55 -0.43 -0.02; Al(s) 0.46 -2.61 -0.01; Al(s) -2.62 0.43 -0.34; Al(s) -0.58 2.52 -0.15; Zr(s) 2.95 -2.95 -1.46; Al(s) 3.52 -5.59 -0.17"}}, "run_times": ["a search for a fragment's poses with the learned potential PET-MAD (89 atoms): 820 s on 16 vCPUs (AMD EPYC).", "a search for a step's saddles with the learned potential PET-MAD (92 atoms): 1,239 s on 16 vCPUs (Intel Xeon).", "rev-vdW-DF2 search for a saddle and its ends in our DFT code, with the learned potential PET-MAD choosing the steps, 2 runs (92 atoms): 561 to 615 s each on 16 vCPUs (Intel Xeon).", "rev-vdW-DF2 relaxation of a slab in our DFT code (84 atoms): 34 s on 16 vCPUs (Intel Xeon).", "rev-vdW-DF2 single point on a slab in our DFT code, with a search for lower electronic states, 3 runs (84 to 92 atoms): 63 to 272 s each on 16 vCPUs (AMD EPYC, Intel Xeon).", "r²SCAN+rVV10 single point on a slab in our DFT code, with a search for lower electronic states, 2 runs (84 to 92 atoms): 99 to 154 s each on 16 vCPUs (AMD EPYC, Intel Xeon).", "optB88-vdW single point on a slab in our DFT code, with a search for lower electronic states, 2 runs (84 to 92 atoms): 35 to 56 s each on 16 vCPUs (AMD EPYC).", "RPBE single point on a slab in our DFT code, with a search for lower electronic states, 2 runs (84 to 92 atoms): 31 to 89 s each on 16 vCPUs (AMD EPYC, Intel Xeon).", "searches for saddles and their ends with a learned potential, and not DFT (92 atoms): 7 s on one shared H100.", "rev-vdW-DF2 force constants of an adsorbate by finite differences in our DFT code, 2 runs (92 atoms): 285 to 357 s each on 16 vCPUs (AMD EPYC)."]}